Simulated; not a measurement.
{"formula": "Ta3N5", "space_group": "Cmcm", "property": "the optical frequencies, with the atoms that move in each", "method": {"name": "lattice dynamics at Γ, starting from the crystal as relaxed in BEEF-vdW", "program": "VASP 6.6.1", "run_in": "BEEF-vdW", "as_run": ["VASP calculated the vibrations at Γ from displacements in BEEF-vdW, for the relaxed crystal."], "in_general": "The harmonic frequencies at the zone centre of the primitive cell are calculated in the ground state's own method and magnetic order, for a metal or an insulator. They leave out the longitudinal shift, anharmonicity and the rest of the zone, so they can't show that a crystal is stable. Against 15 or more crystals' measurements, r²SCAN's and HSE06's highest frequency was typically 2 or 3% off, more if soft. Our DFT code gives the force constants, or VASP the forces on displaced atoms, from which our own scripts take them. The scripts impose the crystal's symmetry and the acoustic sum rule, and find the modes."}, "notes": ["VASP calculated the vibrations at Γ from displacements in BEEF-vdW, for the relaxed crystal."], "values": {"lowest_optical_vibration_at_Γ_in_cm⁻¹": 82, "highest_vibration_at_Γ_without_the_longitudinal_shift_in_cm⁻¹": 865}, "structure": {"cell": {"a": 3.897, "b": 10.323, "c": 10.362}, "sites": [["Ta", "4c", 0, 0.1974, 0.25], ["Ta", "8f", 0, 0.1329, 0.5598], ["N", "4c", 0, 0.7628, 0.25], ["N", "8f", 0, 0.047, 0.1189], ["N", "8f", 0, 0.3086, 0.0742]], "relaxed_in": "BEEF-vdW", "starting_structure": "a measured one from the Crystallography Open Database"}, "notes_on_the_results": {"notes": ["Optical vibrations at Γ in cm⁻¹, each with the element that has the largest share of its kinetic energy: 82 (93% Ta), 82 (93% Ta), 83 (96% Ta), 90 (99% Ta), 97 (97% Ta), 110 (99% Ta), 115 (99% Ta), 117 (98% Ta), 130 (99% Ta), 147 (94% Ta), 158 (90% Ta), 175 (97% Ta), 185 (93% Ta), 190 (100% N), 224 (97% Ta), 246 (97% N), 247 (84% N), 259 (96% Ta), 278 (95% N), 296 (91% N), 298 (94% N), 300 (95% N), 376 (96% N), 384 (96% N), 433 (95% N), 448 (95% N), 479 (98% N), 491 (98% N), 494 (97% N), 501 (100% N), 511 (98% N), 524 (97% N), 532 (97% N), 558 (99% N), 561 (98% N), 582 (99% N), 585 (100% N), 664 (99% N), 666 (96% N), 671 (99% N), 712 (99% N), 754 (99% N), 822 (98% N), 834 (99% N), 865 (100% N). In a polar crystal these are the transverse frequencies.", "Each element's frequency in cm⁻¹, if one of its atoms moved in every primitive cell, all in step, with the other atoms held, as a root mean square over sites and directions: Ta 164 and N 537. That leaves out the forces between an atom and its own copies, the nearest 3.9 Å away, so an atom that moved alone could be far faster. The root mean square of all the frequencies at Γ, with the three acoustic ones as zero, is 436 cm⁻¹."]}, "run_times": {"this_calculation": ["VASP, BEEF-vdW forces in one displaced cell for Γ phonons, 20 runs (16 atoms, 80 k-points): 2.4 to 7.7 min each on 16 vCPUs, summing to 1.7 h."]}}